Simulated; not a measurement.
{"formula": "Ta2MnNi9", "space_group": "P4/mmm", "property": "orbital make-up of the electronic states", "method": {"name": "r²SCAN, with Löwdin's projections of the states", "program": "our DFT code", "known_error": "In our tests on 61 crystals, our DFT code and VASP agreed within 0.05 eV on a centre and 1 point on a share nine times in ten, but another choice of orbitals often changes a share by 10 to 60% of itself, and typically moves a centre by 0.1 eV, or by 0.3 for an early metal's d and 0.7 for a metal's p."}, "notes": ["Our DFT code projects the states on free atoms' orbitals, made orthogonal by Löwdin's method, and our own script averages over energy, so counts and shares are approximate.", "A shell's centre is the mean energy of the middle 80% of its filled states, over all its element's atoms, and its marks are the means around their 10% and 90% points. Its count includes its share of the bonds, so a formally empty shell has one too.", "Energies are from the Fermi level, and states are counted down to −12 eV, or −17 for Ta 5d. A shell may have gaps between its marks, so its centre is a mean and needn't be a level. Weight in a distant band can pull a mark far out, and the centre too.", "Densities of states are of both spins, and are converged to about 5%, except beside narrow peaks and in dips. Those at the Fermi level are averaged over about 0.1 eV, so beside a steep edge they take in its tail.", "The rest of the states lies in shells that aren't named, such as most elements' outer s, or in no orbital, as between the atoms. Most metals' empty p shells aren't projected on, so their neighbours' counts and shares take in part of that weight.", "These states are calculated without spin–orbit coupling, which would split Ta 5d.", "The remaining notes are on the crystal's structure and ground state.", "r²SCAN can give a metal moments that are too large, or that the real one lacks, and can choose the wrong order."], "caution": "The crystal's structure or ground state is in some doubt; see the notes after the results.", "values": {"filled_shells": {"Ta 5d": {"electrons_per_atom": 4.1, "centre_eV": -4.13, "lower_mark_eV": -5.9, "upper_mark_eV": -1.8}, "Mn 3d": {"electrons_per_atom": 5.6, "centre_eV": -3.16, "lower_mark_eV": -5.0, "upper_mark_eV": -1.2}, "Ni 3d": {"electrons_per_atom": 8.8, "centre_eV": -2.67, "lower_mark_eV": -4.5, "upper_mark_eV": -1.2}}, "states_at_the_fermi_level_per_eV_per_atom": 0.17, "mean_states_per_eV_per_atom_in_ranges_from_the_fermi_level": {"−1.5 to 0 eV": 0.85, "−0.3 to 0 eV": 0.097, "0 to 0.3 eV": 0.8, "0 to 1.5 eV": 0.94}, "shares_at_the_fermi_level_percent": {"Ni 3d": 43, "Ta 5d": 24, "Mn 3d": 1, "the rest": 32}, "states_at_the_fermi_level_per_eV_per_atom_of_its_element": {"Ta 5d": 0.24, "Mn 3d": 0.025, "Ni 3d": 0.096}}, "structure": {"cell": {"a": 3.62, "c": 10.792}, "sites": [["Ta", "2g", 0, 0, 0.3259], ["Mn", "1a", 0, 0, 0], ["Ni", "1c", 0.5, 0.5, 0], ["Ni", "2e", 0, 0.5, 0.5], ["Ni", "2h", 0.5, 0.5, 0.3353], ["Ni", "4i", 0, 0.5, 0.166]], "relaxed_in": "r²SCAN", "starting_structure": "a calculated one from the Alexandria database"}, "ground_state": {"method": "r²SCAN", "program": "our DFT code", "energy_above_hull_meV_per_atom": 26, "magnetic_order": "antiferromagnetic", "kind_of_order_is_decided_in_this_method": false}, "notes_on_the_results": {"notes": ["Within 1.5 eV of the Fermi level the density of states, per eV and atom and averaged over about 0.1 eV, is highest (1.78) at −1.30 eV. Within 1.5 eV of the Fermi level it is lowest (0.093) at −0.15 eV.", "The remaining notes are on the crystal's structure and ground state.", "The magnetic order is undecided, since the lowest states are too close to rank with confidence."]}, "run_times": {"this_property": ["Our DFT code, r²SCAN single point with density of states (24 atoms, 300 k-points, 972-point k-mesh for the density of states, spin-polarised): 86 s on 16 vCPUs (AMD EPYC)."]}}